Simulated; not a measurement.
{"material": "amorphous SiO₂/largely crystalline HfO₂ with an oxide layer of 75% Sr and 25% Te", "family": "dipole layers between amorphous silica and largely crystalline hafnia", "design": {"dopant": "Te", "codopant": "Sr", "share": 75}, "added_cations_1e14_per_cm2": {"Sr": 5.44, "Te": 1.81}, "method": "Learned potentials made this structure. NEP89 quenched the two films, and PET-MAD relaxed them, and then, with every mass set to 25 u, melted the middle of the stack at 5000 K, held it at 3200 K for 4.5 ps, cooled it to 1400 K in 9 ps and then to 100 K, and relaxed it. r²SCAN at 500 eV (PAW, Γ point, dipole correction) then relaxed it for up to 12 steps, towards 0.12 eV/Å. Atoms tagged 0 stayed where the potentials put them, and those tagged 2 moved as one body. The undoped stacks' and crystalline oxides' values were calculated beforehand in the DFT code, with the same PAW files. A threshold shift is the vacuum step of a blank, which is the same stack with a layer of HfO₂, less this stack's.", "check_against_measurements": "This method missed its check: for six elements, differences between mean shifts were 0.32 V off, where 0.25 was allowed and predicting no change gives 0.44. That supports a large change's direction, and not its size. The other quantities are unchecked. Measured with Sr alone, in other stacks: the most negative of five caps of unknown dose (Kirsch et al., Applied Physics Letters, 2008), whose shifts were 0.25 to 0.6 V in size (Sivasubramani et al., VLSI Symposium 2007). No measured shift was compared for Te.", "limits": "There is no silicon channel, gate metal or fixed charge, and the layer was put at the interface by hand. The potentials have no explicit long-range electrostatics. PET-MAD's energies favour large dipoles more than r²SCAN's do, so it probably exaggerates differences between layers. The slab's free faces can set its gap. The melt's height is fixed by an assumed volume for each oxide, which the added thickness mostly repeats.", "note": "This is one small glass. Its step scatters from glass to glass by 0.6 to 1.2 V, depending on the layer, so only the mean of many is a prediction. A state's shares are as the DFT code divides it among the atoms, and another division would give other shares.", "zero_of_the_shifts": "The blank only adds HfO₂ to HfO₂, which should shift nothing, yet its vacuum step lies 0.26 ± 0.05 V from that of the stack with no layer, for an unknown cause. So the zero of these shifts is unsure by about that much, and those from the blank were mostly more negative than the measured ones.", "threshold_shift_of_all_cells_V": {"mean": -1.175, "standard_error": 0.09, "cells": 128, "mean_from_the_stack_with_no_layer": -0.911}, "r2SCAN": {"vacuum_step_hafnia_less_silica_eV": -0.837, "slab_gap_eV": 3.734, "highest_filled_state_shares": {"O": 0.95, "Si": 0.0, "Hf": 0.04, "Sr": 0.0, "Te": 0.0}, "lowest_empty_state_shares": {"O": 0.44, "Si": 0.0, "Hf": 0.07, "Sr": 0.02, "Te": 0.46}, "threshold_shift_V": -0.803, "largest_force_left_eV_per_angstrom": 0.321, "dopants": {"Sr": {"effective_coordination_number": 4.54, "oxygen_bond_angstrom": 2.486, "share_of_its_oxygens_on_Si": 0.43, "share_of_its_oxygens_on_Hf": 0.65}, "Te": {"effective_coordination_number": 3.49, "oxygen_bond_angstrom": 1.946, "share_of_its_oxygens_on_Si": 0.5, "share_of_its_oxygens_on_Hf": 0.25}}, "Si_O_Si_bridges": 42, "oxygens_on_one_Si": 12, "O_O_bonds": 0}, "HSE06_on_that_structure": {"vacuum_step_hafnia_less_silica_eV": -0.922, "slab_gap_eV": 4.798}, "structure_from_the_learned_potentials": {"cell_angstrom": [10.5, 10.5, 29.0], "elements": "O O Si O Si O Si O O O O Si O Si O O Si O O O O O O Si O O O O Si O O O Si Si Si O O Si O O Si O Si O O Si Si O O Si O Si Si O Si Si O O O O O O O O O O O Si O O Si Si O O Hf Hf O O O Hf Hf O O O O Hf Hf O Hf O Hf Hf O O O O O O O Hf Hf O O O O O O O O O Hf Hf O O O Hf Hf O O Hf O Hf O O O O Hf O Hf Hf O Hf Hf O O O O O Hf O Hf O O O Sr O Te O O O O O O Sr O Sr Sr Sr O O Sr Te", "tags": "000011001110110101010000001100001000010110110011101011110100011001001010111221221112122122212111212211112111122112121222212221112221122212121221111111111111111111", "positions_angstrom": [[2.664, 7.051, 7.312], [5.564, 3.476, 7.784], [6.219, 0.589, 6.814], [2.446, 10.055, 8.724], [2.71, 5.623, 14.027], [6.458, 10.235, 10.155], [6.163, 3.412, 6.283], [1.375, 8.033, 5.28], [8.785, 9.894, 11.994], [7.428, 6.581, 10.147], [0.018, 6.592, 11.868], [8.824, 4.387, 7.101], [3.326, 5.528, 12.473], [5.116, 3.986, 14.826], [7.292, 1.156, 7.926], [10.115, 3.996, 12.007], [5.41, 6.345, 5.79], [4.051, 7.047, 9.658], [6.736, 7.254, 5.48], [0.034, 10.097, 9.944], [0.376, 8.959, 7.531], [8.032, 5.595, 7.781], [9.531, 3.603, 8.342], [0.558, 3.048, 8.364], [3.46, 4.846, 8.362], [6.916, 9.828, 6.079], [6.094, 5.112, 14.188], [6.29, 2.341, 10.115], [0.179, 8.973, 5.933], [4.008, 6.889, 5.096], [3.392, 2.081, 8.384], [5.607, 4.732, 5.466], [0.679, 2.844, 11.499], [7.649, 8.38, 6.271], [3.836, 6.4, 8.239], [9.908, 4.815, 5.961], [5.872, 1.86, 5.817], [10.282, 5.387, 12.963], [5.21, 6.528, 7.388], [1.378, 7.973, 9.908], [7.727, 9.69, 13.236], [7.77, 8.082, 7.882], [2.887, 4.563, 11.214], [9.875, 6.547, 9.276], [9.162, 8.438, 5.634], [3.307, 0.58, 7.762], [8.278, 6.815, 8.827], [8.466, 10.172, 14.573], [0.099, 1.383, 11.915], [0.934, 4.253, 5.855], [2.139, 3.289, 12.018], [4.21, 3.451, 8.648], [7.114, 1.036, 9.551], [5.122, 2.552, 13.992], [1.051, 9.266, 8.981], [9.629, 0.379, 11.012], [0.987, 2.714, 5.234], [4.076, 3.777, 10.373], [1.383, 4.032, 7.385], [1.86, 5.415, 5.222], [4.829, 0.07, 7.51], [0.88, 2.822, 9.896], [8.634, 1.342, 10.171], [2.594, 0.757, 6.306], [7.766, 3.491, 6.302], [6.342, 0.108, 13.095], [0.278, 0.039, 5.426], [2.464, 6.873, 5.692], [5.787, 3.523, 16.245], [0.528, 1.597, 7.615], [0.628, 6.62, 10.343], [1.073, 1.298, 6.085], [8.911, 5.568, 13.752], [10.112, 7.039, 20.295], [9.044, 5.39, 19.642], [2.458, 8.722, 23.484], [0.987, 8.724, 22.09], [7.019, 0.191, 16.711], [8.958, 8.733, 21.883], [2.46, 1.72, 23.483], [8.799, 8.632, 19.813], [2.364, 0.14, 19.663], [4.897, 6.988, 20.2], [1.312, 10.473, 23.904], [7.137, 8.154, 13.362], [2.459, 5.218, 23.481], [10.376, 3.471, 22.368], [4.972, 3.471, 20.221], [7.712, 5.223, 23.468], [3.757, 6.97, 23.853], [5.122, 6.972, 22.378], [6.216, 0.057, 18.586], [3.756, 10.471, 23.858], [4.688, 5.32, 18.202], [1.703, 5.368, 10.373], [2.509, 3.482, 19.37], [8.959, 1.722, 21.886], [10.028, 1.379, 18.146], [0.99, 5.22, 22.085], [5.12, 10.472, 22.38], [3.486, 5.279, 19.803], [10.164, 2.3, 15.385], [7.278, 2.134, 18.75], [9.943, 8.866, 18.119], [3.704, 8.726, 21.898], [2.759, 7.008, 14.824], [7.627, 6.96, 19.933], [1.898, 1.226, 16.823], [4.783, 1.64, 18.219], [6.234, 8.723, 22.084], [5.123, 3.471, 22.377], [3.587, 1.765, 19.806], [7.282, 4.98, 18.513], [6.236, 1.72, 22.091], [9.784, 3.468, 20.132], [10.377, 6.972, 22.366], [3.422, 8.672, 19.604], [9.009, 6.975, 23.836], [6.566, 10.47, 23.902], [7.711, 8.723, 23.469], [8.962, 5.224, 21.883], [6.204, 6.891, 18.474], [1.312, 3.472, 23.904], [9.007, 10.475, 23.846], [3.708, 1.719, 21.897], [4.87, 0.006, 20.262], [0.878, 10.334, 18.303], [6.184, 7.041, 16.303], [7.714, 1.721, 23.473], [10.374, 10.475, 22.37], [3.756, 3.467, 23.853], [8.583, 9.342, 16.52], [8.926, 1.591, 19.776], [6.236, 5.223, 22.083], [6.567, 3.475, 23.899], [1.314, 6.969, 23.899], [7.666, 10.415, 19.968], [9.007, 3.474, 23.839], [7.376, 6.633, 14.7], [3.708, 5.218, 21.897], [5.872, 3.535, 18.281], [0.99, 1.723, 22.088], [6.568, 6.974, 23.897], [10.224, 10.391, 20.227], [4.185, 8.484, 16.023], [2.294, 8.888, 17.788], [5.71, 1.79, 12.195], [10.137, 5.424, 18.029], [3.549, 4.49, 14.891], [8.844, 7.558, 15.755], [0.124, 9.974, 16.121], [1.092, 5.216, 13.93], [7.444, 8.651, 18.152], [5.709, 8.106, 10.794], [7.327, 2.618, 12.567], [0.716, 3.382, 17.703], [7.889, 4.126, 10.671], [7.621, 2.008, 15.117], [4.948, 8.771, 18.28], [2.419, 6.886, 19.497], [0.738, 7.152, 16.856], [0.925, 0.954, 15.216]]}, "structure_after_r2SCAN": {"cell_angstrom": [10.5, 10.5, 29.0], "elements": "O O Si O Si O Si O O O O Si O Si O O Si O O O O O O Si O O O O Si O O O Si Si Si O O Si O O Si O Si O O Si Si O O Si O Si Si O Si Si O O O O O O O O O O O Si O O Si Si O O Hf Hf O O O Hf Hf O O O O Hf Hf O Hf O Hf Hf O O O O O O O Hf Hf O O O O O O O O O Hf Hf O O O Hf Hf O O Hf O Hf O O O O Hf O Hf Hf O Hf Hf O O O O O Hf O Hf O O O Sr O Te O O O O O O Sr O Sr Sr Sr O O Sr Te", "tags": "000011001110110101010000001100001000010110110011101011110100011001001010111221221112122122212111212211112111122112121222212221112221122212121221111111111111111111", "positions_angstrom": [[2.664, 7.051, 7.312], [5.564, 3.476, 7.784], [6.219, 0.589, 6.814], [2.446, 10.055, 8.724], [2.918, 5.747, 13.847], [6.385, 10.733, 10.293], [6.163, 3.412, 6.283], [1.375, 8.033, 5.28], [8.675, 9.866, 11.619], [7.428, 6.67, 10.147], [0.072, 6.559, 11.861], [8.824, 4.387, 7.101], [3.42, 5.541, 12.295], [5.35, 4.116, 14.354], [7.292, 1.156, 7.926], [10.196, 3.976, 11.975], [5.41, 6.345, 5.79], [4.074, 7.092, 9.632], [6.736, 7.254, 5.48], [0.101, 10.091, 9.892], [0.376, 8.959, 7.531], [8.032, 5.595, 7.781], [9.531, 3.603, 8.342], [0.558, 3.048, 8.364], [3.46, 4.846, 8.362], [6.916, 9.828, 6.079], [6.297, 5.204, 13.575], [6.514, 2.729, 10.111], [0.179, 8.973, 5.933], [4.008, 6.889, 5.096], [3.392, 2.081, 8.384], [5.607, 4.732, 5.466], [0.711, 2.808, 11.456], [7.649, 8.38, 6.271], [3.836, 6.4, 8.239], [9.908, 4.815, 5.961], [5.872, 1.86, 5.817], [10.458, 5.326, 12.939], [5.21, 6.528, 7.388], [1.405, 7.935, 9.884], [7.748, 9.684, 12.952], [7.77, 8.082, 7.882], [2.9, 4.51, 11.147], [9.882, 6.55, 9.272], [9.162, 8.438, 5.634], [3.307, 0.58, 7.762], [8.295, 6.795, 8.824], [8.666, 10.262, 14.11], [0.123, 1.339, 11.859], [0.934, 4.253, 5.855], [2.166, 3.265, 11.998], [4.21, 3.451, 8.648], [7.228, 1.388, 9.526], [5.036, 2.79, 13.466], [1.08, 9.229, 8.963], [9.658, 0.408, 10.874], [0.987, 2.714, 5.234], [4.078, 3.72, 10.329], [1.383, 4.032, 7.385], [1.86, 5.415, 5.222], [4.829, 0.07, 7.51], [0.961, 2.786, 9.867], [8.789, 1.434, 10.003], [2.594, 0.757, 6.306], [7.766, 3.491, 6.302], [6.224, -0.155, 12.953], [0.278, 0.039, 5.426], [2.464, 6.873, 5.692], [6.229, 3.682, 15.666], [0.528, 1.597, 7.615], [0.646, 6.585, 10.316], [1.073, 1.298, 6.085], [9.068, 5.352, 13.73], [10.517, 7.229, 19.681], [9.439, 5.562, 19.064], [2.859, 8.925, 22.895], [1.388, 8.928, 21.502], [7.478, 0.409, 16.244], [9.359, 8.936, 21.294], [2.86, 1.923, 22.894], [9.196, 8.812, 19.245], [2.76, 0.343, 19.1], [5.263, 7.198, 19.633], [1.713, 10.677, 23.316], [7.314, 8.102, 13.048], [2.86, 5.421, 22.892], [10.776, 3.675, 21.779], [5.354, 3.658, 19.641], [8.113, 5.427, 22.879], [4.158, 7.174, 23.265], [5.522, 7.176, 21.789], [6.611, 0.244, 18.053], [4.156, 10.674, 23.27], [5.088, 5.479, 17.672], [1.704, 5.324, 10.327], [2.896, 3.663, 18.762], [9.359, 1.926, 21.297], [10.432, 1.61, 17.521], [1.391, 5.424, 21.496], [5.52, 10.676, 21.792], [3.85, 5.445, 19.228], [10.772, 2.469, 14.721], [7.707, 2.379, 18.183], [10.35, 9.076, 17.553], [4.105, 8.93, 21.309], [2.986, 7.2, 14.494], [8.02, 7.145, 19.413], [2.35, 1.365, 16.276], [5.196, 1.835, 17.647], [6.635, 8.927, 21.496], [5.524, 3.675, 21.789], [3.983, 1.96, 19.23], [7.672, 5.19, 17.943], [6.637, 1.924, 21.502], [10.198, 3.665, 19.571], [10.778, 7.176, 21.778], [3.807, 8.876, 19.03], [9.41, 7.179, 23.247], [6.967, 10.674, 23.314], [8.112, 8.927, 22.881], [9.363, 5.428, 21.294], [6.57, 7.065, 17.994], [1.712, 3.676, 23.316], [9.408, 10.678, 23.258], [4.109, 1.922, 21.308], [5.258, 0.213, 19.691], [1.273, 10.552, 17.748], [6.403, 7.165, 15.86], [8.114, 1.925, 22.885], [10.774, 10.678, 21.782], [4.157, 3.671, 23.265], [8.969, 9.496, 16.002], [9.347, 1.81, 19.182], [6.637, 5.427, 21.495], [6.968, 3.679, 23.31], [1.715, 7.173, 23.31], [8.087, 10.621, 19.386], [9.408, 3.677, 23.25], [7.619, 6.69, 14.405], [4.109, 5.422, 21.309], [6.267, 3.721, 17.719], [1.391, 1.927, 21.5], [6.969, 7.178, 23.309], [10.635, 10.61, 19.628], [4.538, 8.766, 15.455], [2.682, 9.116, 17.23], [5.783, 1.595, 11.978], [10.504, 5.545, 17.44], [3.846, 4.718, 14.738], [9.124, 7.68, 15.278], [0.491, 10.18, 15.498], [1.292, 5.293, 13.892], [7.819, 8.802, 17.609], [5.777, 8.334, 10.503], [7.448, 2.217, 12.533], [1.186, 3.587, 16.995], [7.598, 4.515, 11.388], [8.247, 2.227, 14.833], [5.327, 8.995, 17.718], [2.822, 7.064, 18.848], [1.172, 7.32, 16.438], [1.462, 1.065, 14.642]]}, "run_times": ["melt and quench of 2 cells with the learned potential PET-MAD, 64 runs (162 atoms): 2,706 to 5,179 s each on 4 vCPUs (AMD EPYC, Intel Xeon).", "r²SCAN relaxation, 128 runs (162 atoms): 121 to 1,333 s each on 16 vCPUs (AMD EPYC, Intel Xeon).", "HSE06 single point, 4 runs (162 atoms): 609 to 1,243 s each on 16 vCPUs (AMD EPYC, Intel Xeon)."]}